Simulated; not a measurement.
{"material": "amorphous Al₅₅Hf₄₀Sr₅ oxide", "family": "amorphous high-κ oxides", "design": {"base": "Al", "second": "Hf", "second_percent": 40, "third": "Sr", "third_percent": 5, "fourth": null, "fourth_percent": 0, "nitrogen": 0}, "nominal_atomic_percent": {"Al": 20.56, "Hf": 14.95, "O": 62.62, "Sr": 1.87}, "method": "One cell of this glass, which learned potentials quenched from the melt and DFT then relaxed. One cell's values scatter about the glass's. Springs kept the hot anions from pairing. So fast a quench leaves more disorder than a real glass has, and the composition may really crystallise or unmix. VASP then calculated the cells in r²SCAN+rVV10 at one k-point, without spin. A cell counts as relaxed if no force is over 0.15 eV/Å. A learned potential proposes how the ions follow a strain or a field, and directions in which it slides are pinned. That can leave one cell's modulus a fifth too high. The moduli are Voigt's averages, an upper bound. Neighbours are counted within 1.32 times the cation's usual distance to its three nearest anions, and their means are over the cations. The mean bond length averages each kind of bond's median. The formation energy is from the elements' crystals and molecules, whose runs had their own cutoff and k-meshes, with no correction. The electrons' responses are plain r²SCAN's. The spectrum is of independent electrons on a finer mesh, with the empty bands raised by HSE06's shift. Tauc's line is fitted where α is 30,000 to 200,000 per cm, and no gap is given where it ends well below the cells' lowest transitions. The index is at 633 nm, from ε∞ in a finite field, with that spectrum's dispersion.", "check_against_measurements": {"summary": "Against measurements on dense films and bulk glasses of oxides and oxynitrides, this method's mean error, and its root-mean-square error in a change, were: density 1% low and 5% (45 cases); Young's modulus 18% low and 21% (29 cases); index 1% high and 3% (34 cases); dielectric constant κ 3% low and 37% (76 cases); Tauc gap 13% low and 23% (31 cases, and 1 with no value). Over amorphous materials of all sorts, they were 1% high and 2% for 50 bond lengths, and 1% high and 13% for 53 coordination numbers. No formation energy or thermal conductivity was compared.", "properties": {"density": {"bar": "met", "least_change_taken_as_resolved": "12%"}, "Young's modulus": {"bar": "missed, with an error in a change of 21% (23% among films), against a bar of 11% and 64% for predicting no change", "least_change_taken_as_resolved": "26%"}, "refractive index": {"bar": "missed, with an error in a change of 4.1% among films, against a bar of 3.5% and 19% for predicting no change", "least_change_taken_as_resolved": "7%"}, "dielectric constant κ": {"bar": "missed, with an error in a change of 37% (45% among films), against a bar of 15% and 90% for predicting no change", "least_change_taken_as_resolved": "57%"}, "Tauc gap": {"bar": "missed, with an error in a change of 23%, against a bar of 9% and 39% for predicting no change", "least_change_taken_as_resolved": "26%"}, "mean bond length": {"bar": "missed, with an error in a change of 2.7% among films, against a bar of 2% and 22% for predicting no change", "least_change_taken_as_resolved": "4%"}, "mean coordination number": {"bar": "missed, with an error in a change of 13% (15% among films), against a bar of 10% and 69% for predicting no change", "least_change_taken_as_resolved": "17%"}}}, "atoms_in_the_cell": {"Al": 20, "Hf": 15, "O": 62, "Sr": 2}, "density_g_per_cm3": 6.239, "youngs_modulus_gpa": 163.785, "mean_coordination": 5.405, "mean_bond_length_angstrom": 2.015, "formation_energy_ev_per_atom": -3.47, "bulk_modulus_gpa": 131.546, "shear_modulus_gpa": 63.361, "failures": [], "structure_from_the_learned_potential": {"cubic_cell_side_angstrom": 10.531, "positions_angstrom": {"Al": [[9.718, 3.909, 7.237], [8.783, 4.914, 4.927], [3.677, 8.616, 1.654], [9.202, 10.445, 1.775], [4.79, 0.673, 0.949], [3.692, 0.289, 3.678], [3.222, 6.238, 0.016], [8.691, 4.664, 10.003], [9.572, 6.823, 8.079], [5.244, 3.463, 0.098], [5.588, 6.138, 1.564], [1.466, 0.542, 1.613], [5.236, 0.425, 5.983], [5.915, 9.954, 8.692], [10.474, 0.877, 7.739], [6.401, 6.751, 9.208], [7.616, 1.696, 10.258], [2.982, 0.097, 9.51], [8.411, 9.482, 9.136], [7.989, 10.494, 6.179]], "Hf": [[6.514, 2.934, 7.413], [8.426, 7.684, 0.944], [0.743, 8.53, 10.06], [6.376, 8.855, 3.36], [9.696, 2.918, 2.321], [2.767, 1.808, 6.902], [0.517, 0.667, 4.757], [1.254, 8.66, 6.926], [1.889, 4.403, 5.072], [6.77, 7.702, 6.52], [2.741, 3.135, 2.096], [4.162, 5.116, 7.49], [3.474, 7.331, 4.43], [9.377, 7.87, 4.555], [0.672, 5.8, 2.244]], "O": [[2.51, 7.794, 0.53], [9.652, 6.172, 3.526], [10.417, 4.704, 5.788], [1.953, 0.835, 3.262], [10.408, 7.251, 1.099], [1.07, 2.205, 1.216], [2.93, 5.53, 9.014], [2.321, 5.077, 1.15], [9.254, 7.9, 9.545], [5.003, 6.488, 10.452], [4.698, 0.081, 9.714], [0.273, 9.937, 1.137], [6.066, 1.896, 0.521], [7.857, 3.222, 9.4], [5.587, 4.399, 1.595], [5.494, 7.697, 4.753], [10.056, 7.505, 6.449], [8.412, 3.713, 3.628], [8.092, 9.198, 7.376], [4.234, 1.544, 2.462], [5.4, 3.977, 8.902], [10.134, 10.147, 8.899], [3.33, 5.766, 5.744], [8.597, 8.942, 2.744], [4.781, 1.622, 7.364], [0.806, 7.3, 8.469], [3.403, 3.767, 3.852], [6.876, 7.164, 2.165], [3.61, 2.899, 0.31], [2.246, 1.475, 8.81], [8.142, 3.842, 6.468], [9.5, 0.786, 6.203], [5.568, 9.546, 7.006], [2.903, 10.447, 0.786], [7.892, 6.482, 5.238], [2.585, 3.781, 7.037], [7.59, 5.989, 10.447], [8.257, 9.658, 0.456], [3.578, 0.74, 5.373], [9.777, 5.077, 8.623], [8.758, 1.575, 1.044], [0.825, 3.898, 3.127], [10.402, 2.557, 8.055], [5.475, 4.029, 6.229], [7.344, 0.554, 8.926], [6.648, 8.518, 9.418], [7.701, 9.148, 5.002], [5.509, 10.494, 4.177], [9.755, 4.409, 0.896], [9.757, 0.98, 3.214], [1.306, 0.212, 6.754], [6.844, 1.294, 6.024], [1.796, 6.295, 3.796], [2.853, 8.337, 5.996], [5.333, 6.755, 7.697], [2.188, 9.283, 8.795], [3.212, 9.119, 3.296], [1.371, 2.388, 5.386], [4.269, 7.022, 2.388], [0.397, 9.176, 4.795], [5.258, 9.57, 1.66], [7.764, 6.58, 7.902]], "Sr": [[5.861, 3.126, 3.818], [1.46, 3.654, 9.587]]}}, "structure_relaxed_by_dft": {"cubic_cell_side_angstrom": 10.528, "positions_angstrom": {"Al": [[9.708, 3.91, 7.221], [8.798, 4.937, 4.893], [3.672, 8.625, 1.654], [9.194, 10.44, 1.775], [4.792, 0.678, 0.946], [3.705, 0.295, 3.677], [3.221, 6.239, 0.027], [8.687, 4.657, 9.991], [9.565, 6.82, 8.072], [5.226, 3.453, 0.098], [5.581, 6.135, 1.569], [1.457, 0.54, 1.609], [5.224, 0.426, 5.99], [5.909, 9.942, 8.691], [10.477, 0.873, 7.731], [6.395, 6.747, 9.206], [7.615, 1.695, 10.25], [2.979, 0.099, 9.517], [8.405, 9.477, 9.132], [7.99, 10.488, 6.171]], "Hf": [[6.515, 2.936, 7.416], [8.416, 7.675, 0.939], [0.729, 8.526, 10.058], [6.376, 8.843, 3.365], [9.699, 2.911, 2.31], [2.764, 1.821, 6.905], [0.538, 0.665, 4.753], [1.257, 8.658, 6.931], [1.889, 4.41, 5.074], [6.764, 7.704, 6.521], [2.74, 3.109, 2.115], [4.156, 5.125, 7.493], [3.47, 7.326, 4.428], [9.387, 7.875, 4.547], [0.68, 5.783, 2.233]], "O": [[2.509, 7.797, 0.536], [9.658, 6.162, 3.526], [10.414, 4.713, 5.782], [1.97, 0.875, 3.247], [10.402, 7.233, 1.091], [1.056, 2.202, 1.209], [2.929, 5.525, 9.026], [2.335, 5.072, 1.161], [9.244, 7.893, 9.536], [5.003, 6.493, 10.454], [4.695, 0.074, 9.714], [0.273, 9.922, 1.147], [6.064, 1.897, 0.506], [7.861, 3.212, 9.378], [5.559, 4.392, 1.594], [5.494, 7.679, 4.754], [10.041, 7.53, 6.455], [8.419, 3.717, 3.614], [8.077, 9.199, 7.375], [4.258, 1.546, 2.468], [5.395, 3.978, 8.907], [10.13, 10.139, 8.891], [3.332, 5.774, 5.741], [8.594, 8.936, 2.738], [4.777, 1.621, 7.369], [0.799, 7.289, 8.469], [3.403, 3.762, 3.866], [6.868, 7.156, 2.172], [3.601, 2.862, 0.315], [2.239, 1.471, 8.805], [8.133, 3.84, 6.451], [9.508, 0.771, 6.191], [5.556, 9.539, 7.006], [2.905, 10.452, 0.797], [7.904, 6.497, 5.23], [2.582, 3.794, 7.037], [7.585, 5.978, 10.444], [8.268, 9.649, 0.451], [3.569, 0.754, 5.367], [9.766, 5.075, 8.61], [8.749, 1.569, 1.044], [0.826, 3.889, 3.129], [10.412, 2.557, 8.025], [5.463, 4.033, 6.236], [7.34, 0.544, 8.933], [6.652, 8.512, 9.423], [7.701, 9.149, 4.995], [5.504, 10.48, 4.19], [9.756, 4.402, 0.888], [9.768, 0.973, 3.209], [1.316, 0.213, 6.749], [6.841, 1.291, 6.033], [1.795, 6.297, 3.791], [2.858, 8.349, 5.993], [5.322, 6.763, 7.701], [2.179, 9.283, 8.802], [3.207, 9.13, 3.297], [1.372, 2.392, 5.384], [4.263, 7.026, 2.391], [0.416, 9.171, 4.787], [5.259, 9.57, 1.662], [7.753, 6.576, 7.899]], "Sr": [[5.864, 3.141, 3.84], [1.46, 3.651, 9.585]]}}, "run_times": ["melt and quench on the learned potential PET-MAD-S 1.6 (with VASP's single points, to correct its pressure), 6 runs (99 to 104 atoms): 2,750 to 7,902 s each on 4 vCPUs (AMD EPYC, Intel Xeon).", "r²SCAN+rVV10 relaxation in VASP, 6 runs (99 to 104 atoms): 269 to 944 s each on 16 vCPUs (AMD EPYC, Intel Xeon).", "r²SCAN response to a field in VASP, 4 runs (99 to 104 atoms): 1,015 to 1,856 s each on 16 vCPUs (AMD EPYC, Intel Xeon).", "r²SCAN+rVV10 force constants in VASP, 4 runs (99 to 104 atoms): 782 to 1,165 s each on 16 vCPUs (AMD EPYC).", "r²SCAN+rVV10 elastic constants in VASP, 6 runs (99 to 104 atoms): 1,136 to 4,214 s each on 16 vCPUs (AMD EPYC, Intel Xeon).", "HSE06 levels in VASP, 4 runs (99 to 104 atoms): 150 to 275 s each on 16 vCPUs (AMD EPYC).", "r²SCAN optical spectrum in VASP, 4 runs (99 to 104 atoms): 363 to 706 s each on 16 vCPUs (AMD EPYC, Intel Xeon)."]}